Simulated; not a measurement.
{"conductor": "NbP (TaAs type)", "space_group": "I4_1md (109)", "shape": "a free-standing (112) film whose faces are the two unlike sides of one cut, with the upper ending in Nb", "atoms_in_the_bare_cut's_repeat": "Nb10P10", "nominal_thickness_nm_at_r²SCAN's_lattice": 1.09, "series": ["The (112) films of NbP (TaAs type) whose faces are the two unlike sides of one cut, with the upper ending in Nb", "Conductors' bare films of about 1.15 nm in thickness"], "about": "The ballistic conductance counts the channels that are open along the current, with the atoms at rest. It's the most that this perfect periodic structure could pass, with ideal contacts, and isn't a resistivity: a real line conducts far less once it's longer than a mean free path, and roughness can scatter its surface's states most.", "method": "Plane-wave PAW DFT in VASP, in r²SCAN, PBEsol, RPBE and PBEsol+SOC, at 450 eV, with the datasets P and Nb_pv, about 15 Å of vacuum and no dipole correction. The structure is r²SCAN's, and in PBEsol and RPBE it's scaled evenly to that method's own bulk volume, without being relaxed again. PBEsol+SOC adds spin–orbit coupling to PBEsol's converged potential, without further self-consistency. The self-consistent run, which gives the work function, has a Gaussian smearing of 0.06 eV, and k-points that span 60 Å or more. In its fixed potential we took the bands and their slopes at 130 k-points in r²SCAN. Our own script then continued each level linearly across its cell of that mesh, found the chemical potential at 300 K, and averaged the number of open channels over the electrons' energies. The bulk's values are calculated likewise, along the same direction, with our tests' finer mesh and shorter step, which may still leave them a few per cent too high. The nominal thickness is that of a layer that holds the conductor's atoms at the bulk's mean volume for an atom. The excess energy is at 0 K, over as much of the bulk crystal as its atoms make. 1 fΩ m² is 10⁻¹⁵ Ω m², and one quantum is 77.5 µS.", "structure_found_by": "It's a flat cut through the crystal. It keeps r²SCAN's bulk lattice along its plane, in the shortest repeat. PBEsol relaxed all its atoms, both as cut and from a shaken start with no symmetry. The shaken one ended no lower, to within 7 meV, so r²SCAN then relaxed the other. Longer repeats and other packings weren't searched, so it needn't be the lowest form, and a real film might reconstruct or break up. r²SCAN's relaxation has 0.1 eV of smearing, and k-points that span 40 Å or more. With those it also tried a start with parallel moments and one with mixed signs. The cell is 0.024 eV lower with moments, so it was relaxed again with them, and the other methods start from those. Each method's final run also started from larger moments, whose state is taken, with no further relaxation, if it's over 3 meV lower. Another magnetic order may be lower still.", "tests": "Our sums gave free electrons' exact conductance within 1% in one, two and three dimensions, but they can miscount at a node or a small gap, usually upwards, unless the mesh there is very fine. Several metals' bulk conductances are within about 1% of those that a second code, our DFT code, gave by another method, and CoSi's and CuAl2's within 3%. A finer mesh moved most tested bulks' by at most about 1%. In seven films, of Cu, Ru, Mo, NiAl, MoP, CoSi and NbAs, a cutoff of 600 eV, 5 Å more vacuum, denser k-points or a finer mesh for the bands moved r²SCAN's conductance by at most 1.1%, its excess energy by 0.4% and its work function by 0.03 eV (0.7%). ", "lab_check": "The conductance hasn't been checked against measurements. The work functions missed our check, on 24 clean faces of ten elements, in films of 1.5 nm or more, against Derry, Kern and Worth's recommended values (as arXiv:1902.07811 quotes them). On average r²SCAN's were 0.28 eV (5.9%) off, PBEsol's 0.20 eV (4.2%) and RPBE's 0.41 eV (8.7%), mostly too low, where our mark was 5%. Their changes between faces were 38 to 43% off, against a mark of 35%, though about 89% had the right sign.", "doubts": ["Some of these results are doubtful; see the notes after them."], "results": {"r²SCAN": {"ballistic_conductance_along": {"[1-10]": {"in_quanta_of_2e2_over_h_per_nm_of_width": 2.44, "per_area_of_the_cross_section_per_fOhm_m2": 0.173, "the_bulk's_per_fOhm_m2": 0.0623, "over_the_bulk's": 2.77, "quanta_with_the_chemical_potential_shifted_by_eV": {"-0.2": 1.5, "-0.1": 2.01, "+0.1": 2.17, "+0.2": 2.74}, "percent_in_the_up_spin": 61, "conductivity_over_the_bulk's_if_all_states_had_one_lifetime": 0.805}, "[11-1]": {"in_quanta_of_2e2_over_h_per_nm_of_width": 2.99, "per_area_of_the_cross_section_per_fOhm_m2": 0.211, "the_bulk's_per_fOhm_m2": 0.035, "over_the_bulk's": 6.04, "quanta_with_the_chemical_potential_shifted_by_eV": {"-0.2": 1.83, "-0.1": 2.22, "+0.1": 2.69, "+0.2": 2.58}, "percent_in_the_up_spin": 61, "conductivity_over_the_bulk's_if_all_states_had_one_lifetime": 3.37}}, "density_of_states_at_the_chemical_potential_per_eV_and_atom_of_the_conductor": 0.557, "the_bulk's_density_of_states": 0.0444, "mean_of_the_two_faces'_work_functions_eV": 4.08, "excess_energy_eV_per_atom": 0.395, "excess_energy_per_nominal_surface_J_m2": 2.15, "moments_in_the_atoms'_spheres_muB": {"least": -0.02, "most": 0.64, "sum": 1.28}}, "PBEsol": {"lengths_scaled_by": 0.9912, "ballistic_conductance_along": {"[1-10]": {"in_quanta_of_2e2_over_h_per_nm_of_width": 3.69, "per_area_of_the_cross_section_per_fOhm_m2": 0.264, "the_bulk's_per_fOhm_m2": 0.0672, "over_the_bulk's": 3.92, "quanta_with_the_chemical_potential_shifted_by_eV": {"-0.2": 3.49, "-0.1": 3.42, "+0.1": 3.61, "+0.2": 3.78}, "conductivity_over_the_bulk's_if_all_states_had_one_lifetime": 1.94}, "[11-1]": {"in_quanta_of_2e2_over_h_per_nm_of_width": 2.39, "per_area_of_the_cross_section_per_fOhm_m2": 0.17, "the_bulk's_per_fOhm_m2": 0.0378, "over_the_bulk's": 4.51, "quanta_with_the_chemical_potential_shifted_by_eV": {"-0.2": 3.32, "-0.1": 3.04, "+0.1": 2.89, "+0.2": 3.67}, "conductivity_over_the_bulk's_if_all_states_had_one_lifetime": 2.48}}, "density_of_states_at_the_chemical_potential_per_eV_and_atom_of_the_conductor": 0.421, "the_bulk's_density_of_states": 0.0478, "mean_of_the_two_faces'_work_functions_eV": 4.14, "excess_energy_eV_per_atom": 0.427, "excess_energy_per_nominal_surface_J_m2": 2.37, "moments_in_the_atoms'_spheres_muB": "none"}, "RPBE": {"lengths_scaled_by": 1.0047, "ballistic_conductance_along": {"[1-10]": {"in_quanta_of_2e2_over_h_per_nm_of_width": 3.54, "per_area_of_the_cross_section_per_fOhm_m2": 0.249, "the_bulk's_per_fOhm_m2": 0.0644, "over_the_bulk's": 3.87, "quanta_with_the_chemical_potential_shifted_by_eV": {"-0.2": 3.13, "-0.1": 3.14, "+0.1": 3.48, "+0.2": 3.64}, "conductivity_over_the_bulk's_if_all_states_had_one_lifetime": 1.91}, "[11-1]": {"in_quanta_of_2e2_over_h_per_nm_of_width": 2.3, "per_area_of_the_cross_section_per_fOhm_m2": 0.162, "the_bulk's_per_fOhm_m2": 0.0364, "over_the_bulk's": 4.44, "quanta_with_the_chemical_potential_shifted_by_eV": {"-0.2": 3.18, "-0.1": 2.91, "+0.1": 2.82, "+0.2": 3.7}, "conductivity_over_the_bulk's_if_all_states_had_one_lifetime": 2.42}}, "density_of_states_at_the_chemical_potential_per_eV_and_atom_of_the_conductor": 0.446, "the_bulk's_density_of_states": 0.0503, "mean_of_the_two_faces'_work_functions_eV": 3.92, "excess_energy_eV_per_atom": 0.347, "excess_energy_per_nominal_surface_J_m2": 1.87, "moments_in_the_atoms'_spheres_muB": "none"}, "PBEsol+SOC": {"lengths_scaled_by": 0.9912, "ballistic_conductance_along": {"[1-10]": {"in_quanta_of_2e2_over_h_per_nm_of_width": 3.68, "per_area_of_the_cross_section_per_fOhm_m2": 0.263, "the_bulk's_per_fOhm_m2": 0.0602, "over_the_bulk's": 4.37, "quanta_with_the_chemical_potential_shifted_by_eV": {"-0.2": 3.48, "-0.1": 3.4, "+0.1": 3.59, "+0.2": 3.76}, "conductivity_over_the_bulk's_if_all_states_had_one_lifetime": 2.26}, "[11-1]": {"in_quanta_of_2e2_over_h_per_nm_of_width": 2.33, "per_area_of_the_cross_section_per_fOhm_m2": 0.166, "the_bulk's_per_fOhm_m2": 0.0344, "over_the_bulk's": 4.84, "quanta_with_the_chemical_potential_shifted_by_eV": {"-0.2": 3.15, "-0.1": 2.92, "+0.1": 2.77, "+0.2": 3.42}, "conductivity_over_the_bulk's_if_all_states_had_one_lifetime": 2.86}}, "density_of_states_at_the_chemical_potential_per_eV_and_atom_of_the_conductor": 0.428, "the_bulk's_density_of_states": 0.0472}}, "agreement_on_the_conductance_per_area": {"[1-10]": {"range_across_methods_as_percent_of_their_mean": 38, "it_is": "above the bulk's in every method"}, "[11-1]": {"range_across_methods_as_percent_of_their_mean": 28, "it_is": "above the bulk's in every method"}}, "inside_the_film": {"about": "In r²SCAN. The shares of the conductance along [1-10] weigh each state by its projections on the atoms' spheres, which favour d orbitals.", "layers": 10, "spacings_of_the_top_layers_in_the_bulk_and_here_A": [[0.363, 0.017], [1.827, 1.953], [0.363, 0.436]], "percent_of_the_conductance_by_layer_from_the_top": [["Nb2", 32.3], ["P2", 2.0], ["Nb2", 15.4], ["P2", 0.8], ["Nb2", 11.0], ["P2", 0.7], ["Nb2", 10.1], ["P2", 0.6], ["Nb2", 25.7], ["P2", 1.4]]}, "structure_in_r²SCAN": {"repeat_A": [[4.7377, 0.0, 0.0], [0.0, 6.2069, 0.0]], "currents'_directions": {"[1-10]": [1.0, 0.0, 0.0], "[11-1]": [0.0, -1.0, 0.0]}, "atoms_A": [["P", 1.12, 5.791, 7.437], ["P", 2.433, 2.688, 7.437], ["Nb", 3.536, 0.489, 7.937], ["Nb", 0.017, 3.593, 7.937], ["P", 3.574, 4.921, 9.677], ["P", -0.021, 1.818, 9.677], ["Nb", 1.194, 5.814, 10.014], ["Nb", 2.36, 2.71, 10.014], ["P", 1.185, 4.024, 11.886], ["P", 2.368, 0.921, 11.886], ["Nb", 3.561, 4.916, 12.222], ["Nb", -0.008, 1.812, 12.222], ["P", 3.535, 3.13, 14.025], ["P", 0.018, 0.026, 14.025], ["Nb", 1.186, 4.014, 14.46], ["Nb", 2.367, 0.911, 14.46], ["P", 1.185, 2.233, 16.413], ["P", 2.368, 5.336, 16.413], ["Nb", 3.576, 3.124, 16.43], ["Nb", -0.022, 0.02, 16.43]], "their_moments_muB": [0.0, 0.0, 0.03, 0.03, 0.0, 0.0, 0.0, 0.0, 0.0, 0.0, 0.0, 0.0, -0.01, -0.01, 0.0, 0.0, -0.02, -0.02, 0.63, 0.63]}, "notes_on_the_results": {"doubts": ["It has moments in r²SCAN, unlike the bulk in these runs. r²SCAN tends to overestimate a metal's moments, so they may be too large or spurious.", "The methods differ by over half on the largest moment, which is part of their spread."]}, "run_times": ["r²SCAN relaxation of a bulk crystal, in VASP, 2 runs (4 atoms): 45 to 303 s each on 16 vCPUs (AMD EPYC, Intel Xeon).", "r²SCAN bands of a bulk crystal, in VASP (4 atoms): 7,764 s on 32 vCPUs (AMD EPYC).", "PBEsol relaxation of a bulk crystal, in VASP, 2 runs (4 atoms): 20 to 93 s each on 16 vCPUs (AMD EPYC).", "PBEsol bands of a bulk crystal, in VASP (4 atoms): 2,304 s on 32 vCPUs (AMD EPYC).", "RPBE relaxation of a bulk crystal, in VASP, 2 runs (4 atoms): 23 to 115 s each on 16 vCPUs (AMD EPYC).", "RPBE bands of a bulk crystal, in VASP (4 atoms): 3,705 s on 32 vCPUs (AMD EPYC).", "PBEsol bands with spin–orbit coupling of a bulk crystal, in VASP (4 atoms): 16,345 s on 32 vCPUs (Intel Xeon).", "PBEsol relaxation of a film, in VASP, 2 runs (20 atoms): 1,067 to 1,271 s each on 32 vCPUs (Intel Xeon).", "r²SCAN relaxation of a film, in VASP, 2 runs (20 atoms): 1,947 to 3,018 s each on 32 vCPUs (Intel Xeon).", "r²SCAN single point of a film, in VASP, 3 runs (20 atoms): 1,345 to 1,685 s each on 32 vCPUs (AMD EPYC, Intel Xeon).", "r²SCAN bands of a film, in VASP (20 atoms): 5,839 s on 32 vCPUs (Intel Xeon).", "r²SCAN single point of a bulk crystal, in VASP (4 atoms): 1,030 s on 16 vCPUs (AMD EPYC).", "PBEsol bands of a film, in VASP (20 atoms): 2,132 s on 32 vCPUs (AMD EPYC).", "PBEsol single point of a film, in VASP (20 atoms): 889 s on 32 vCPUs (AMD EPYC).", "PBEsol single point of a bulk crystal, in VASP (4 atoms): 200 s on 16 vCPUs (Intel Xeon).", "RPBE bands of a film, in VASP (20 atoms): 3,518 s on 32 vCPUs (AMD EPYC).", "RPBE single point of a film, in VASP (20 atoms): 965 s on 32 vCPUs (Intel Xeon).", "RPBE single point of a bulk crystal, in VASP (4 atoms): 369 s on 16 vCPUs (AMD EPYC).", "PBEsol bands with spin–orbit coupling of a film, in VASP (20 atoms): 5,142 s on 32 vCPUs (AMD EPYC)."]}